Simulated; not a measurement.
{"subject": "A step of wet etching: the In–P bond of InCl₂(H₂O)–PH₂, attacked in water by Br₂, as an oxidant, with 3 further water molecules", "context": "The cluster is a free molecule that stands for one site of InP, with no lattice to hold it. A metal starts with at most four neighbours here, fewer than it has in many solids, and so may react far more easily than its film. Its levels include its uptake of water, which is taken to be fast, so they aren't like for like with a nonmetal's. It can take up only the case's own few waters, which it shares with any second metal, so it may still have too few. The etchant is met in bromine water, and HBr with an oxidant. Clusters and etchants are crossed systematically, so this needn't be a workable etch, and one step's rate isn't a film's etch rate.", "cluster_smiles": "[OH2]->[In:1]([Cl])([Cl])[PH2:2]", "etchant_smiles": "[Br:3][Br:4]", "numbered_atoms": "1 is the centre, 2 leaves it, and 3 or an atom like it attacks, and parts from 4. Protons on N, O, S and halogens are free to move, so the names are of the starting forms.", "total_charge": 0, "method": {"search": "A learned potential (OrbMol-v2), with a correction for the solvent that we fitted to DFT, searched at random for the complexes, intermediates and saddles, with protons passing directly or by way of the other molecules. It kept only paths on which the named etchant breaks the named bond, though a water may bind the centre too, and which leave the cluster's other bonds whole. So an attack by another of the molecules, on another bond or on a capping group may be faster. Most of that search ran on a quicker network that we taught to copy the potential, which then refined the lowest. A second search tried more of the waters on each metal, and other ways of sharing them and their protons, at the minima and saddles of the likelier paths, and a third did so again at those that then seemed to decide the barrier. DFT converged those that seemed clearly lower, and ωB97M-V chose among them. B3LYP-D4 binds each of a metal's ligands about 10 kJ/mol more weakly than ωB97M-V. That, and its liking for H₃O⁺, were then allowed for in choosing those forms, the paths and the side wells. All structures are closed shells, so no path by way of radicals, or of the solid's own electrons and holes, was searched.", "structures_and_vibrations": "B3LYP-D4 in PySCF, in a C-PCM continuum of water with SMD's radii (but at least 2 Å for metals), then converged the lowest candidates, followed each saddle downhill to both its ends by relaxations in short steps, and gave the vibrations, by differences of its forces. Its basis is def2-SVP on H to F, and def2-TZVP on heavier atoms without the main groups' f functions, with diffuse functions on N, chalcogens and halogens. Every structure, vibration and energy here is from DFT or beyond. ", "energies": "Final energies are single points by PySCF, in the def2-TZVPD basis with density fitting, in SMD's continuum of water at 25 °C, with SMD18's radii for Br and I and at least 2 Å for each metal. Elements past Kr have def2's scalar-relativistic core potentials, and there is no other relativity, no spin–orbit coupling and no counterpoise correction. The second continuum is C-PCM, with 1.2 times the van der Waals radii (1.32 Å for H, and at least 2.4 Å for metals) and no surface tensions. The values in a vacuum are on the same structures. There most ions with two or more negative charges don't bind their last electrons, which only the basis holds in. CCSD(T) is a composite estimate of its basis limit in a vacuum, with ωB97M-V's solvation energy added: Hartree–Fock in quadruple zeta, MP2's correlation extrapolated from triple and quadruple zeta (both by PySCF), and Psi4's DLPNO-CCSD(T) less its local MP2 in triple zeta, with its normal cut-offs, but for a tight one on pairs and looser ones on triples. The bases are jun-cc-pV(n+d)Z for H, B to F and Al to Cl, cc-pwCVnZ for the d block, and aug-cc-pwCVnZ less its highest diffuse shell for the heavier p block, with core potentials from Cu on. The d block's outer cores and the heavier p block's d shells are correlated, and other cores are frozen. On 14 small reactions of ours, the local approximation was 0.014 eV (0.6% of their mean size) from canonical CCSD(T) on average, and at most 0.04 eV (3%), and bound every complex a little too weakly.", "charges_and_bond_orders": "Charges, Wiberg's bond orders (both in intrinsic atomic orbitals) and frontier levels are ωB97M-V's in SMD. Atoms are numbered by their lines in that point's own structure, and angles are in degrees.", "free_energies": "A free energy adds to each method's energy the zero-point and thermal terms of a rigid rotor and harmonic oscillator, with Grimme's free-rotor entropy for soft modes, at 1 mol/L. Each state is the lowest arrangement that was found for it, with no symmetry number or entropy of conformers, so values are for one bond. Changes of conformer and of hydrogen bonds, the moves of protons away from an intermediate's centre or within the reactants' and products' complexes, and a metal's uptake of water are all taken to be fast.", "barriers_and_rates": "The barrier is the largest rise in free energy along the path, from the separate reactants, their complex, or any intermediate that is reached before that rise's top. B3LYP-D4, with estimated thermal terms, judges which minima off the path are so reached. But where such a minimum seemed deep enough to raise the barrier, and its way in lay within about 30 kJ/mol of that top, ωB97M-V at 25 °C settles it for all methods. Every method's barrier is along the path that is lowest by ωB97M-V, which needn't be its own lowest. Rates are Eyring's, with no tunnelling or recrossing. The continuum is that of pure water at 25 °C at every temperature, which is a rough stand-in for a hot or concentrated bath, and its own entropy is counted in the energy. Bringing molecules together costs a gas's entropy here, so a barrier from the separate reactants probably grows too fast with temperature, by roughly 15 kJ/mol in 100 K, and these rates give no reliable activation energy."}, "known_errors": "These calculations missed their check against measurements, in every method. On 31 measured rates of molecules in water, ωB97M-V's barriers are 13 kJ/mol (17%) off on average, which is over a hundredfold in rate. It orders 49 of 53 clearly different pairs of molecules' rates rightly, but its differences are about as far off as the measured ones are large. Against 19 etch rates of Si, Ge and their compounds, each taken as one site's barrier, it's 27 kJ/mol (30%) off, and orders only 16 of 21 clear pairs rightly, so it doesn't predict selectivities. Its 22 activation energies are 30 kJ/mol (51%) too low on average. No molecule tested an oxidation, fluoride's attack on Si, or any bond of Si or Ge but Si–O, and nothing tested HfO₂, ZrO₂, a low-k film or any III–V compound but AlN. For metals, ωB97M-V's barriers are 15 kJ/mol (29%) too low on average for eight exchanges on dissolved Al and Ga. Against nine etch rates of metals' oxides they are 44 (54%) too low, and order only 8 of 14 clear pairs rightly. The products' complex is the lowest oxidised form that was found, which may lie further steps beyond the last saddle. In our own tests, three new searches in place of the one, with an earlier and less thorough way of following them up, moved 102 barriers by 4 kJ/mol (6%) on average, 13 of them by over 10, and by at most 26. Converging and vibrating the structures again in a triple-zeta basis on every atom moved 21 smaller cases' barriers by 1.2 kJ/mol (1.4%) on average, and by at most 4. The forces leave out the grid's response. Adding it, on a finer grid, moved 34 structures' free energies by 0.3 kJ/mol on average (0.4% of a typical barrier), and by at most 3.", "separate_reactants": {"about": "The zero of every level is the cluster alone at 1 mol/L, and the etchant together with its waters at 1 mol/L, each in the continuum. Its metal has taken up no more water there, so the other levels include any that it then binds.", "cluster": {"centre": "In2", "centre's_charge": 1.11, "centre's_neighbours": [{"atoms": "In2–P3", "group": "PH₂, which leaves", "length_ang": 2.5, "bond_order": 0.93, "charge": -0.23}, {"atoms": "In2–O1", "group": "OH₂", "length_ang": 2.284, "bond_order": 0.26, "charge": -0.72, "hydrogen_bonds_accepted": 0, "angle_from_the_leaving_atom": 105}, {"atoms": "In2–Cl4", "group": "Cl", "length_ang": 2.434, "bond_order": 0.69, "charge": -0.54, "hydrogen_bonds_accepted": 0, "angle_from_the_leaving_atom": 123}, {"atoms": "In2–Cl5", "group": "Cl", "length_ang": 2.432, "bond_order": 0.68, "charge": -0.54, "hydrogen_bonds_accepted": 0, "angle_from_the_leaving_atom": 124}], "highest_filled_eV": -9.308, "lowest_empty_eV": 0.065}, "etchant_with_its_waters": {"molecules": "Br₂ + 3 H₂O", "highest_filled_eV": -10.141}}, "mechanism": "oxidation in several steps", "lowest_path_found": [{"point": "the reactants' complex", "molecules": "InH₆PO₂Cl₂ + Br₂ + 2 H₂O", "free_energy_at_25_C_kJ_per_mol": {"ωB97M-V": 11.5, "PBE0-D3(BJ)": 10.7, "r²SCAN-D4": 5.5, "LC-ωPBE-D3(BJ)": 10.0, "ωB97M-V in C-PCM": 2.4}, "energy_without_thermal_terms_by_ωB97M-V_kJ_per_mol": -53.0, "centre": "In2", "centre's_charge": 1.05, "centre's_neighbours": [{"atoms": "In2–P5", "group": "PH₂, which leaves", "length_ang": 2.508, "bond_order": 0.9, "charge": -0.25}, {"atoms": "In2–Cl3", "group": "Cl", "length_ang": 2.467, "bond_order": 0.62, "charge": -0.53, "hydrogen_bonds_accepted": 1, "angle_from_the_leaving_atom": 126}, {"atoms": "In2–Cl4", "group": "Cl", "length_ang": 2.435, "bond_order": 0.69, "charge": -0.54, "hydrogen_bonds_accepted": 0, "angle_from_the_leaving_atom": 128}, {"atoms": "In2–O8", "group": "OH₂", "length_ang": 2.398, "bond_order": 0.21, "charge": -0.73, "hydrogen_bonds_accepted": 0, "angle_from_the_leaving_atom": 93}, {"atoms": "In2–O9", "group": "OH₂", "length_ang": 2.423, "bond_order": 0.2, "charge": -0.73, "hydrogen_bonds_accepted": 0, "angle_from_the_leaving_atom": 95}]}, {"point": "held point 1", "what": "No lower saddle was found for this part, in which P5–Br7 forms and Br6–Br7 breaks. In its place this is the structure relaxed with P5–Br7 held apart, from which DFT falls to the bonded side when it's let go.", "force_left_on_that_bond_eV_per_ang": 0.11, "free_energy_at_25_C_kJ_per_mol": {"ωB97M-V": 17.8, "PBE0-D3(BJ)": 20.7, "r²SCAN-D4": 18.7, "LC-ωPBE-D3(BJ)": 16.6, "ωB97M-V in C-PCM": 5.8}, "energy_without_thermal_terms_by_ωB97M-V_kJ_per_mol": -49.1, "centre": "In2", "centre's_charge": 1.08, "centre's_neighbours": [{"atoms": "In2–P5", "group": "PH₂, which leaves", "length_ang": 2.519, "bond_order": 0.89, "charge": -0.25}, {"atoms": "In2–O1", "group": "OH₂", "length_ang": 2.465, "bond_order": 0.19, "charge": -0.75, "hydrogen_bonds_accepted": 0, "angle_from_the_leaving_atom": 87}, {"atoms": "In2–Cl3", "group": "Cl", "length_ang": 2.56, "bond_order": 0.54, "charge": -0.59, "hydrogen_bonds_accepted": 1, "angle_from_the_leaving_atom": 103}, {"atoms": "In2–Cl4", "group": "Cl", "length_ang": 2.445, "bond_order": 0.67, "charge": -0.54, "hydrogen_bonds_accepted": 0, "angle_from_the_leaving_atom": 127}, {"atoms": "In2–O9", "group": "OH₂", "length_ang": 2.22, "bond_order": 0.32, "charge": -0.75, "hydrogen_bonds_accepted": 0, "angle_from_the_leaving_atom": 127}], "other_changing_bonds": [{"atoms": "P5–Br7", "length_ang": 3.866, "bond_order": 0}]}, {"point": "intermediate 1", "what": "an intermediate with the bond whole, and no new group other than water on the metal, after the oxidant has split", "molecules": "InH₈PO₃BrCl₂⁺ + Br⁻ + H₂O", "free_energy_at_25_C_kJ_per_mol": {"ωB97M-V": -161.2, "PBE0-D3(BJ)": -155.9, "r²SCAN-D4": -165.2, "LC-ωPBE-D3(BJ)": -173.4, "ωB97M-V in C-PCM": -173.6}, "energy_without_thermal_terms_by_ωB97M-V_kJ_per_mol": -246.2, "centre": "In2", "centre's_charge": 1.2, "centre's_neighbours": [{"atoms": "In2–P5", "group": "PH₂(Br), which leaves", "length_ang": 2.774, "bond_order": 0.43, "charge": 0.35}, {"atoms": "In2–O1", "group": "OH₂", "length_ang": 2.261, "bond_order": 0.28, "charge": -0.74, "hydrogen_bonds_accepted": 0, "angle_from_the_leaving_atom": 86}, {"atoms": "In2–Cl3", "group": "Cl", "length_ang": 2.45, "bond_order": 0.66, "charge": -0.54, "hydrogen_bonds_accepted": 0, "angle_from_the_leaving_atom": 93}, {"atoms": "In2–Cl4", "group": "Cl", "length_ang": 2.446, "bond_order": 0.67, "charge": -0.54, "hydrogen_bonds_accepted": 0, "angle_from_the_leaving_atom": 95}, {"atoms": "In2–O9", "group": "OH₂", "length_ang": 2.258, "bond_order": 0.28, "charge": -0.73, "hydrogen_bonds_accepted": 0, "angle_from_the_leaving_atom": 167}, {"atoms": "In2–O10", "group": "OH₂", "length_ang": 2.306, "bond_order": 0.25, "charge": -0.73, "hydrogen_bonds_accepted": 0, "angle_from_the_leaving_atom": 88}]}, {"point": "saddle 1", "what": "Between the two ends of its descents, In2–P5 breaks.", "unstable_mode_per_cm": "24i", "that_mode_mostly_changes": ["In2–P5"], "free_energy_at_25_C_kJ_per_mol": {"ωB97M-V": -150.1, "PBE0-D3(BJ)": -136.5, "r²SCAN-D4": -143.9, "LC-ωPBE-D3(BJ)": -155.2, "ωB97M-V in C-PCM": -155.2}, "energy_without_thermal_terms_by_ωB97M-V_kJ_per_mol": -229.5, "centre": "In2", "centre's_charge": 1.32, "centre's_neighbours": [{"atoms": "In2–P5", "group": "PH₂(Br), which leaves", "length_ang": 3.486, "bond_order": 0.12, "charge": 0.28}, {"atoms": "In2–O1", "group": "OH₂", "length_ang": 2.27, "bond_order": 0.28, "charge": -0.72, "hydrogen_bonds_accepted": 0, "angle_from_the_leaving_atom": 88}, {"atoms": "In2–Cl3", "group": "Cl", "length_ang": 2.397, "bond_order": 0.75, "charge": -0.5, "hydrogen_bonds_accepted": 0, "angle_from_the_leaving_atom": 175}, {"atoms": "In2–Cl4", "group": "Cl", "length_ang": 2.412, "bond_order": 0.69, "charge": -0.49, "hydrogen_bonds_accepted": 0, "angle_from_the_leaving_atom": 63}, {"atoms": "In2–O9", "group": "OH₂", "length_ang": 2.183, "bond_order": 0.34, "charge": -0.73, "hydrogen_bonds_accepted": 0, "angle_from_the_leaving_atom": 75}, {"atoms": "In2–O10", "group": "OH₂", "length_ang": 2.255, "bond_order": 0.29, "charge": -0.72, "hydrogen_bonds_accepted": 0, "angle_from_the_leaving_atom": 77}]}, {"point": "the products' complex", "molecules": "InBr₂Cl₂⁻ + H₃PO + H₃O⁺ + 2 H₂O", "free_energy_at_25_C_kJ_per_mol": {"ωB97M-V": -226.8, "PBE0-D3(BJ)": -234.9, "r²SCAN-D4": -235.9, "LC-ωPBE-D3(BJ)": -254.8, "ωB97M-V in C-PCM": -242.1}, "energy_without_thermal_terms_by_ωB97M-V_kJ_per_mol": -301.5, "centre": "In2", "centre's_charge": 0.97, "centre's_neighbours": [{"atoms": "In2–P5", "group": "PH₃(O), which leaves", "length_ang": 4.877, "bond_order": 0, "charge": 1.27}, {"atoms": "In2–Cl3", "group": "Cl", "length_ang": 2.427, "bond_order": 0.66, "charge": -0.5, "hydrogen_bonds_accepted": 1}, {"atoms": "In2–Cl4", "group": "Cl", "length_ang": 2.405, "bond_order": 0.71, "charge": -0.5, "hydrogen_bonds_accepted": 0}, {"atoms": "In2–Br6", "group": "Br", "length_ang": 2.562, "bond_order": 0.73, "charge": -0.44, "hydrogen_bonds_accepted": 1}, {"atoms": "In2–Br7", "group": "Br", "length_ang": 2.541, "bond_order": 0.77, "charge": -0.44, "hydrogen_bonds_accepted": 0}]}], "barrier": {"at_25_C_kJ_per_mol": {"ωB97M-V": 17.8, "PBE0-D3(BJ)": 20.7, "r²SCAN-D4": 21.3, "LC-ωPBE-D3(BJ)": 18.2, "ωB97M-V in C-PCM": 18.5}, "range_over_the_methods_kJ_per_mol": 3.5, "that_range_as_percent_of_ωB97M-V's_barrier": 20, "by_ωB97M-V_it_runs": "from the separate reactants to held point 1", "its_parts_by_ωB97M-V_kJ_per_mol": {"energy_in_a_vacuum": -93.2, "the_continuum": 44.1, "zero_point_energy": 7.7, "thermal_enthalpy": -1.4, "minus_T_times_entropy": 60.6}, "the_same_rise_by_the_structures'_B3LYP-D4_kJ_per_mol": 26.5}, "rates": [{"celsius": 25, "barrier_by_ωB97M-V_kJ_per_mol": 17.8, "log10_of_the_rate_per_second_with_1_mol_per_L_of_etchant": {"ωB97M-V": 9.7, "PBE0-D3(BJ)": 9.2, "r²SCAN-D4": 9.1, "LC-ωPBE-D3(BJ)": 9.6, "ωB97M-V in C-PCM": 9.6}}, {"celsius": 80, "barrier_by_ωB97M-V_kJ_per_mol": 29.1, "log10_of_the_rate_per_second_with_1_mol_per_L_of_etchant": {"ωB97M-V": 8.6, "PBE0-D3(BJ)": 8.1, "r²SCAN-D4": 8.4, "LC-ωPBE-D3(BJ)": 8.7, "ωB97M-V in C-PCM": 10.1}}], "another_path": {"mechanism": "oxidation in several steps", "points": ["the reactants' complex", "held point 1", "intermediate 1", {"point": "held point 2", "what": "No lower saddle was found for this part, in which P5–Br6 forms. In its place this is the structure relaxed with P5–Br6 held apart, from which DFT falls to the bonded side when it's let go.", "force_left_on_that_bond_eV_per_ang": 0.05, "free_energy_at_25_C_kJ_per_mol": {"ωB97M-V": -143.2, "PBE0-D3(BJ)": -134.3, "r²SCAN-D4": -142.3, "LC-ωPBE-D3(BJ)": -156.4, "ωB97M-V in C-PCM": -150.1}, "energy_without_thermal_terms_by_ωB97M-V_kJ_per_mol": -226.1, "note": "By ωB97M-V, with the thermal terms, it lies under a neighbouring minimum, and so is no barrier from that side.", "centre": "In2", "centre's_charge": 1.23, "centre's_neighbours": [{"atoms": "In2–P5", "group": "PH₂(Br), which leaves", "length_ang": 2.83, "bond_order": 0.39, "charge": 0.34}, {"atoms": "In2–O1", "group": "OH₂", "length_ang": 2.245, "bond_order": 0.3, "charge": -0.74, "hydrogen_bonds_accepted": 0, "angle_from_the_leaving_atom": 81}, {"atoms": "In2–Cl3", "group": "Cl", "length_ang": 2.447, "bond_order": 0.67, "charge": -0.53, "hydrogen_bonds_accepted": 0, "angle_from_the_leaving_atom": 86}, {"atoms": "In2–Cl4", "group": "Cl", "length_ang": 2.433, "bond_order": 0.69, "charge": -0.53, "hydrogen_bonds_accepted": 0, "angle_from_the_leaving_atom": 173}, {"atoms": "In2–O9", "group": "OH₂", "length_ang": 2.321, "bond_order": 0.24, "charge": -0.7, "hydrogen_bonds_accepted": 1, "angle_from_the_leaving_atom": 86}, {"atoms": "In2–O10", "group": "OH₂", "length_ang": 2.278, "bond_order": 0.28, "charge": -0.72, "hydrogen_bonds_accepted": 0, "angle_from_the_leaving_atom": 86}], "other_changing_bonds": [{"atoms": "P5–Br6", "length_ang": 3.868, "bond_order": 0}]}, {"point": "intermediate 2", "what": "an intermediate with the bond whole, and no new group other than water on the metal, after the oxidant has split", "molecules": "InH₈PO₃Br₂Cl₂ + H₂O", "free_energy_at_25_C_kJ_per_mol": {"ωB97M-V": -141.8, "PBE0-D3(BJ)": -143.4, "r²SCAN-D4": -155.0, "LC-ωPBE-D3(BJ)": -150.6, "ωB97M-V in C-PCM": -151.1}, "energy_without_thermal_terms_by_ωB97M-V_kJ_per_mol": -226.0, "centre": "In2", "centre's_charge": 1.21, "centre's_neighbours": [{"atoms": "In2–P5", "group": "PH₂(Br)(Br), which leaves", "length_ang": 2.817, "bond_order": 0.4, "charge": 0.35}, {"atoms": "In2–O1", "group": "OH₂", "length_ang": 2.322, "bond_order": 0.25, "charge": -0.7, "hydrogen_bonds_accepted": 1, "angle_from_the_leaving_atom": 94}, {"atoms": "In2–Cl3", "group": "Cl", "length_ang": 2.432, "bond_order": 0.67, "charge": -0.53, "hydrogen_bonds_accepted": 0, "angle_from_the_leaving_atom": 87}, {"atoms": "In2–Cl4", "group": "Cl", "length_ang": 2.441, "bond_order": 0.67, "charge": -0.53, "hydrogen_bonds_accepted": 0, "angle_from_the_leaving_atom": 88}, {"atoms": "In2–O8", "group": "OH₂", "length_ang": 2.279, "bond_order": 0.27, "charge": -0.71, "hydrogen_bonds_accepted": 0, "angle_from_the_leaving_atom": 93}, {"atoms": "In2–O9", "group": "OH₂", "length_ang": 2.234, "bond_order": 0.3, "charge": -0.73, "hydrogen_bonds_accepted": 0, "angle_from_the_leaving_atom": 177}]}, {"point": "saddle 2", "what": "Between the two ends of its descents, In2–Br6 forms, In2–P5 breaks and P5–Br6 breaks.", "unstable_mode_per_cm": "55i", "that_mode_mostly_changes": ["In2–Br6"], "free_energy_at_25_C_kJ_per_mol": {"ωB97M-V": -149.5, "PBE0-D3(BJ)": -138.9, "r²SCAN-D4": -151.0, "LC-ωPBE-D3(BJ)": -154.5, "ωB97M-V in C-PCM": -166.9}, "energy_without_thermal_terms_by_ωB97M-V_kJ_per_mol": -230.5, "note": "By ωB97M-V, with the thermal terms, it lies under a neighbouring minimum, and so is no barrier from that side.", "centre": "In2", "centre's_charge": 1.15, "centre's_neighbours": [{"atoms": "In2–P5", "group": "PH₂(Br)(Br), which leaves", "length_ang": 2.823, "bond_order": 0.37, "charge": 0.34}, {"atoms": "In2–O1", "group": "OH₂", "length_ang": 2.396, "bond_order": 0.21, "charge": -0.72, "hydrogen_bonds_accepted": 0, "angle_from_the_leaving_atom": 83}, {"atoms": "In2–Cl3", "group": "Cl", "length_ang": 2.437, "bond_order": 0.67, "charge": -0.53, "hydrogen_bonds_accepted": 0, "angle_from_the_leaving_atom": 87}, {"atoms": "In2–Cl4", "group": "Cl", "length_ang": 2.429, "bond_order": 0.68, "charge": -0.53, "hydrogen_bonds_accepted": 0, "angle_from_the_leaving_atom": 87}, {"atoms": "In2–Br6", "group": "Br(P)", "length_ang": 3.144, "bond_order": 0.26, "charge": -0.62, "hydrogen_bonds_accepted": 0, "angle_from_the_leaving_atom": 58}, {"atoms": "In2–O9", "group": "OH₂", "length_ang": 2.293, "bond_order": 0.27, "charge": -0.73, "hydrogen_bonds_accepted": 0, "angle_from_the_leaving_atom": 128}, {"atoms": "In2–O10", "group": "OH₂", "length_ang": 2.309, "bond_order": 0.25, "charge": -0.73, "hydrogen_bonds_accepted": 0, "angle_from_the_leaving_atom": 156}], "other_changing_bonds": [{"atoms": "P5–Br6", "length_ang": 2.89, "bond_order": 0.22}], "other_imaginary_modes_counted_as_real_per_cm": ["34i"]}, "the products' complex"], "barrier_at_25_C_kJ_per_mol": {"ωB97M-V": 19.5, "PBE0-D3(BJ)": 21.6, "r²SCAN-D4": 22.9, "LC-ωPBE-D3(BJ)": 22.8, "ωB97M-V in C-PCM": 23.6}}, "ways_into_side_wells": [{"from": "intermediate 1", "to": "an intermediate with the bond whole, and a new group other than water on the metal, after the oxidant has split", "point": "saddle 3", "what": "Between the two ends of its descents, In2–Br7 forms and In2–O1 breaks.", "unstable_mode_per_cm": "44i", "that_mode_mostly_changes": ["O1–In2"], "free_energy_at_25_C_kJ_per_mol": {"ωB97M-V": -133.3, "PBE0-D3(BJ)": -123.4, "r²SCAN-D4": -132.9, "LC-ωPBE-D3(BJ)": -141.2, "ωB97M-V in C-PCM": -151.6}, "energy_without_thermal_terms_by_ωB97M-V_kJ_per_mol": -211.5, "centre": "In2", "centre's_charge": 1.09, "centre's_neighbours": [{"atoms": "In2–P5", "group": "PH₂(Br), which leaves", "length_ang": 2.71, "bond_order": 0.43, "charge": 0.35}, {"atoms": "In2–O1", "group": "OH₂", "length_ang": 2.64, "bond_order": 0.15, "charge": -0.74, "hydrogen_bonds_accepted": 0, "angle_from_the_leaving_atom": 100}, {"atoms": "In2–Cl3", "group": "Cl", "length_ang": 2.424, "bond_order": 0.7, "charge": -0.52, "hydrogen_bonds_accepted": 0, "angle_from_the_leaving_atom": 170}, {"atoms": "In2–Cl4", "group": "Cl", "length_ang": 2.542, "bond_order": 0.56, "charge": -0.58, "hydrogen_bonds_accepted": 0, "angle_from_the_leaving_atom": 87}, {"atoms": "In2–Br7", "group": "Br", "length_ang": 2.823, "bond_order": 0.46, "charge": -0.56, "hydrogen_bonds_accepted": 0, "angle_from_the_leaving_atom": 70}, {"atoms": "In2–O8", "group": "OH₂", "length_ang": 2.407, "bond_order": 0.22, "charge": -0.74, "hydrogen_bonds_accepted": 0, "angle_from_the_leaving_atom": 85}, {"atoms": "In2–O9", "group": "OH₂", "length_ang": 2.368, "bond_order": 0.23, "charge": -0.74, "hydrogen_bonds_accepted": 0, "angle_from_the_leaving_atom": 89}]}, {"from": "an intermediate with the bond whole, and a new group other than water on the metal, after the oxidant has split", "to": "an intermediate with the bond whole, and a new group other than water on the metal, after the oxidant has split", "point": "held point 3", "what": "No lower saddle was found for this part, in which P5–O10 forms. In its place this is the structure relaxed with P5–O10 held apart, from which DFT falls to the bonded side when it's let go.", "force_left_on_that_bond_eV_per_ang": 0.06, "free_energy_at_25_C_kJ_per_mol": {"ωB97M-V": -140.3, "PBE0-D3(BJ)": -140.7, "r²SCAN-D4": -137.9, "LC-ωPBE-D3(BJ)": -159.4, "ωB97M-V in C-PCM": -141.8}, "energy_without_thermal_terms_by_ωB97M-V_kJ_per_mol": -213.9, "centre": "In2", "centre's_charge": 1.03, "centre's_neighbours": [{"atoms": "In2–P5", "group": "PH₂(Br), which leaves", "length_ang": 2.708, "bond_order": 0.47, "charge": 0.38}, {"atoms": "In2–O1", "group": "OH₂", "length_ang": 2.307, "bond_order": 0.25, "charge": -0.74, "hydrogen_bonds_accepted": 0, "angle_from_the_leaving_atom": 78}, {"atoms": "In2–Cl3", "group": "Cl", "length_ang": 2.432, "bond_order": 0.67, "charge": -0.51, "hydrogen_bonds_accepted": 1, "angle_from_the_leaving_atom": 119}, {"atoms": "In2–Cl4", "group": "Cl", "length_ang": 2.42, "bond_order": 0.71, "charge": -0.51, "hydrogen_bonds_accepted": 0, "angle_from_the_leaving_atom": 125}, {"atoms": "In2–Br6", "group": "Br", "length_ang": 2.625, "bond_order": 0.68, "charge": -0.5, "hydrogen_bonds_accepted": 0, "angle_from_the_leaving_atom": 85}], "other_changing_bonds": [{"atoms": "P5–O10", "length_ang": 3.328, "bond_order": 0}], "other_imaginary_modes_counted_as_real_per_cm": ["34i"]}], "net_reaction": {"about": "That bond's reaction with the neutral reagent, between separate molecules in the continuum with no explicit water, each at 1 mol/L but for water, which is pure. The path's own products may differ from these, as by taking up water. Against eight measured equilibria, ωB97M-V's net reactions are 28 kJ/mol (109%) too favourable for the four in which HF replaces a borate's OH, and 6 (47%) off on average for the rest.", "smiles": "BrBr + [OH2]->[In]([PH2])([Cl])[Cl] >> PBr + [OH2]->[In]([Cl])([Cl])[Br]", "free_energy_at_25_C_kJ_per_mol": {"ωB97M-V": -179.2, "PBE0-D3(BJ)": -172.2, "r²SCAN-D4": -175.8, "LC-ωPBE-D3(BJ)": -183.1, "CCSD(T)": -177.7, "ωB97M-V in C-PCM": -174.6}, "energy_without_thermal_terms_by_ωB97M-V_kJ_per_mol": -182.1}, "other_saddles_or_held_points": {"about": "These are the structures' own B3LYP-D4 energies, with no thermal terms, above the reactants' complex. None is on the paths above.", "list": [{"between": ["the products' complex", "an intermediate with the bond whole, and a new group other than water on the metal, after the oxidant has split"], "is_a_saddle": true, "energy_kJ_per_mol": -178.9, "changing_bonds_ang": ["In–P 3.70"]}, {"between": ["intermediate 2", "an intermediate with the bond whole, and a new group other than water on the metal, after the oxidant has split"], "is_a_saddle": true, "energy_kJ_per_mol": -161.5, "changing_bonds_ang": ["In–Br 3.32", "P–Br 2.98"]}, {"between": ["the products' complex", "an intermediate with the bond whole, and a new group other than water on the metal, after the oxidant has split"], "is_a_saddle": true, "energy_kJ_per_mol": -151.5, "changing_bonds_ang": ["In–P 3.22", "P–O 2.65"]}]}, "starts_in_the_search": 7829, "doubts": ["Some of these results are doubtful; see the notes after them."], "series": ["InCl₂(H₂O) bound to an element of group V, in which what changes is the group that leaves", "InCl₂(H₂O)–PH₂ with each etchant"], "structures_ang": {"the separate cluster": ["O -1.457 1.219 0.413", "In -0.078 -0.555 0.003", "P 2.156 0.456 -0.484", "Cl -1.442 -1.635 -1.698", "Cl -0.651 -1.696 2.074", "H -1.400 1.918 -0.262", "H -2.404 1.009 0.494", "H 2.559 -0.665 -1.261", "H 2.718 -0.049 0.721"], "the reactants' complex": ["O -2.384 -0.852 1.521", "In 0.712 -0.813 -0.925", "Cl -1.451 -1.881 -1.438", "Cl 1.813 -0.421 -3.061", "P 1.578 -0.282 1.369", "Br 3.174 4.740 -0.063", "Br 1.505 3.148 -0.631", "O -0.282 1.353 -1.199", "O 1.647 -3.046 -1.003", "O -2.172 1.714 0.575", "H -2.162 -1.302 0.681", "H -0.650 1.538 -2.079", "H 0.464 0.542 1.684", "H 0.995 -1.454 1.927", "H -1.614 -1.018 2.089", "H -1.028 1.515 -0.534", "H 1.373 -3.569 -0.230", "H 2.618 -3.035 -0.964", "H -2.273 0.823 0.997", "H -1.864 2.299 1.285"], "held point 1": ["O -2.281 0.910 0.791", "In -0.746 1.316 -1.094", "Cl 1.240 1.814 -2.631", "Cl -1.367 3.650 -0.719", "P -2.060 -0.400 -2.389", "Br 2.056 -4.030 0.517", "Br 0.467 -2.758 -0.656", "O -0.594 -0.560 2.428", "O 0.699 0.921 0.544", "O 3.084 0.301 -0.498", "H 0.358 0.312 1.245", "H -1.831 0.349 1.464", "H -2.176 -1.320 -1.308", "H -0.926 -1.033 -2.968", "H -0.477 -0.298 3.356", "H -2.497 1.737 1.252", "H 1.597 0.596 0.255", "H 3.290 -0.632 -0.664", "H -0.624 -1.530 2.436", "H 2.792 0.655 -1.362"], "intermediate 1": ["O -1.081 -0.392 0.854", "In 0.094 0.842 -0.632", "Cl 1.716 1.806 -2.195", "Cl -1.775 2.409 -0.817", "P 1.222 2.101 1.566", "Br 1.428 -0.589 2.884", "Br 1.285 4.332 0.975", "O -2.048 -2.397 -0.699", "O -0.686 -0.601 -2.185", "O 1.592 -0.883 -0.321", "H -1.453 -1.213 0.439", "H -0.516 -0.676 1.609", "H 0.584 2.277 2.802", "H 2.575 1.989 1.916", "H -3.011 -2.497 -0.774", "H -1.693 -3.299 -0.652", "H -1.210 -0.195 -2.895", "H -1.254 -1.311 -1.784", "H 1.776 -0.996 0.644", "H 2.455 -0.707 -0.736"], "saddle 1": ["O 0.901 2.706 -0.395", "In 1.523 0.522 -0.359", "Cl 3.255 0.701 -2.006", "Cl 2.268 0.790 1.920", "P -0.832 0.009 2.159", "Br -2.322 2.719 -0.617", "Br -3.013 -0.647 2.514", "O -1.011 -2.318 -0.913", "O -0.377 0.250 -1.398", "O 1.499 -1.720 -0.120", "H 1.269 3.211 -1.140", "H -0.087 2.838 -0.442", "H -0.909 1.197 2.928", "H -0.286 -0.766 3.212", "H -1.667 -2.560 -0.240", "H -1.181 -2.901 -1.670", "H -0.775 -0.650 -1.253", "H -1.071 0.928 -1.170", "H 0.629 -2.115 -0.393", "H 2.187 -2.195 -0.617"], "the products' complex": ["O -1.950 0.284 0.539", "In 2.845 -0.027 0.400", "Cl 2.007 0.181 2.668", "Cl 5.246 0.063 0.509", "P -0.771 0.009 -2.872", "Br 2.126 -2.311 -0.511", "Br 1.919 1.860 -1.028", "O -0.647 1.973 1.980", "O -1.003 -2.078 0.972", "O -1.672 0.785 -1.934", "H -0.110 -2.179 0.593", "H -1.560 -0.642 0.722", "H 0.022 0.826 -3.693", "H -1.476 -0.817 -3.764", "H -1.818 0.495 -0.459", "H -1.435 0.964 1.104", "H -0.894 -2.255 1.921", "H -1.131 2.194 2.792", "H 0.168 1.524 2.282", "H 0.132 -0.848 -2.223"], "held point 2": ["O 0.291 -1.048 1.243", "In 1.147 -0.252 -0.674", "Cl 1.741 1.040 -2.665", "Cl 2.644 -2.158 -0.888", "P -0.774 1.772 -0.199", "Br 0.721 1.479 3.356", "Br -2.131 2.234 -1.931", "O -2.269 -1.405 0.633", "O -0.585 -1.424 -1.682", "O 2.515 0.924 0.717", "H 0.368 -0.403 1.990", "H -0.690 -1.232 1.140", "H -1.728 1.665 0.831", "H -0.268 3.061 0.061", "H -2.680 -2.256 0.851", "H -2.022 -1.473 -0.309", "H -0.849 -1.096 -2.559", "H -0.375 -2.366 -1.811", "H 2.871 1.742 0.329", "H 2.072 1.198 1.567"], "intermediate 2": ["O -1.682 0.070 0.947", "In 0.359 0.153 -0.155", "Cl -0.560 -1.382 -1.801", "Cl 1.236 1.502 1.682", "P 1.367 -2.123 1.163", "Br -0.902 -2.887 2.063", "Br 3.807 -1.745 0.471", "O 2.260 0.418 -1.384", "O -0.404 1.916 -1.296", "O -3.017 1.683 -1.027", "H -1.795 -0.821 1.351", "H -1.730 0.695 1.692", "H 1.844 -2.230 2.476", "H 1.504 -3.416 0.644", "H 2.994 -0.114 -1.001", "H 2.585 1.336 -1.416", "H -1.410 1.934 -1.269", "H -0.102 2.779 -0.967", "H -2.908 0.961 -0.378", "H -3.447 1.272 -1.794"], "saddle 2": ["O -0.660 -1.845 -1.448", "In 0.322 0.002 -0.280", "Cl -1.924 0.931 -0.104", "Cl 2.483 -1.009 -0.737", "P 0.441 1.118 -2.871", "Br 1.478 2.874 -0.824", "Br -0.355 -0.151 -4.680", "O -0.705 -0.094 3.491", "O 1.056 0.920 1.688", "O -0.165 -1.619 1.290", "H -0.097 -2.291 -2.103", "H -1.500 -1.666 -1.902", "H -0.288 2.278 -3.185", "H 1.684 1.424 -3.453", "H -0.433 -0.349 4.387", "H -1.584 0.306 3.589", "H 0.442 0.752 2.447", "H 1.145 1.883 1.583", "H -0.488 -1.239 2.143", "H -0.854 -2.224 0.970"], "saddle 3": ["O -3.352 -0.248 -1.340", "In -1.091 0.520 -0.213", "Cl -2.423 2.407 0.522", "Cl -0.901 0.914 -2.717", "P 0.391 -1.716 -0.596", "Br 2.241 -1.694 -1.904", "Br -2.169 -1.637 1.256", "O -0.008 0.601 1.934", "O 0.873 1.828 -0.403", "O 2.658 0.710 1.343", "H -3.555 -1.157 -1.066", "H -3.147 -0.305 -2.288", "H -0.311 -2.781 -1.190", "H 0.913 -2.342 0.551", "H 0.976 0.534 1.882", "H -0.303 -0.154 2.471", "H 1.650 1.473 0.093", "H 1.134 1.856 -1.338", "H 3.173 -0.088 1.144", "H 3.251 1.279 1.860"], "held point 3": ["O -0.839 2.201 -0.305", "In -1.200 0.488 -1.807", "Cl -3.018 -0.387 -0.448", "Cl -1.873 2.216 -3.362", "P 1.355 0.011 -1.046", "Br -0.834 -1.501 -3.481", "Br 2.859 0.676 -2.558", "O 1.377 -3.355 0.949", "O 0.008 1.372 2.106", "O -0.413 -1.307 1.446", "H -1.589 2.812 -0.210", "H -0.574 1.933 0.618", "H 1.885 0.575 0.131", "H 1.694 -1.345 -0.906", "H 0.754 -2.601 1.068", "H 1.420 -3.489 -0.009", "H 0.930 1.635 2.262", "H -0.482 1.688 2.883", "H -1.238 -1.234 0.935", "H -0.221 -0.388 1.735"]}, "notes_on_the_results": {"doubts": ["For saddle 1: the surface is so flat that the vibrations don't confirm it as a saddle.", "The highest point of the climb is held point 1, and no saddle, so the barrier is only a rough one."]}, "run_times": ["search by a learned potential (OrbMol-v2) plus a model of solvation, 5 runs (11 to 20 atoms): 99 to 1,620 s each on 16 vCPUs (AMD EPYC, Intel Xeon).", "convergence of saddles, with the descents to their ends, by B3LYP-D4 in C-PCM water, in PySCF, 15 runs (20 atoms): 330 to 2,312 s each on 16 vCPUs (AMD EPYC, Intel Xeon).", "relaxation of the lowest candidates by B3LYP-D4 in C-PCM water, in PySCF, 6 runs (20 atoms): 285 to 596 s each on 16 vCPUs (AMD EPYC, Intel Xeon).", "vibrations by B3LYP-D4 in C-PCM water, in PySCF, 13 runs (20 atoms): 704 to 1,875 s each on 16 vCPUs (AMD EPYC, Intel Xeon).", "def2-TZVPD single points in PySCF, in four functionals in SMD water, and in ωB97M-V also in C-PCM and a vacuum, 20 runs (2 to 20 atoms): 29 to 1,417 s each on 4 vCPUs (AMD EPYC, Intel Xeon).", "search by a learned potential (OrbMol-v2) plus a model of solvation, 4 runs (2 to 9 atoms): 14 to 198 s each on 4 vCPUs (AMD EPYC).", "relaxation of the lowest candidates by B3LYP-D4 in C-PCM water, in PySCF, 5 runs (2 to 11 atoms): 15 to 268 s each on 4 vCPUs (AMD EPYC).", "vibrations by B3LYP-D4 in C-PCM water, in PySCF, 5 runs (2 to 11 atoms): 10 to 253 s each on 4 vCPUs (AMD EPYC)."]}